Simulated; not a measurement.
{"formula": "Mn5Sb", "space_group": "Cmmm", "property": "Mössbauer parameters", "of": {"nucleus": "121Sb"}, "method": {"name": "r²SCAN", "program": "dft", "known_error": "In our tests its isomer shifts missed 16 measured ones by 0.5 mm/s on average, and its quadrupole couplings missed 83 measured ones of various elements, three of them Sb's, by 10% in the median."}, "notes": ["The parameters are for atoms at rest. Velocities are for the γ ray of 37.13 keV. The coupling is eQVzz, for the ground level's tabulated quadrupole moment Q of −543 mb (Stone, IAEA, INDC(NDS)-0833, 2021).", "The hyperfine field rests on the calculated magnetic order, leaves out its orbital and dipolar parts, and isn't given as a value. At Sb in Pd₂MnSb it was 15% too large (Phys. Rev. C 13, OSTI 7362589).", "The isomer shift is against InSb, from the density at the nucleus by a straight line that is fitted to the measured shifts of 16 sites. In our tests that line put InSb itself at +0.47 mm/s, and not at zero. How well it ranks similar crystals hasn't been tested.", "Spin–orbit coupling is left out, which can move the gradients at and beside Sb. In our tests it moved some heavy elements' by next to nothing, and Bi's in Bi₂Se₃ by over half.", "The gradients are those of the magnetic state, whose order, uneven filling of the orbitals or slight distortion can give a site a gradient or an asymmetry that the structure's symmetry forbids.", "The remaining notes are on the crystal's structure and ground state.", "A non-collinear magnetic order, of which none was calculated, may be lower.", "r²SCAN can give a metal moments that are too large, or that the real one lacks, and can choose the wrong order.", "r²SCAN's large moments on Mn made several metals' volumes over 5% too large in our tests."], "caution": "The crystal's structure or ground state is in some doubt; see the notes after the results.", "values": {"sites": {"Sb": {"isomer_shift_mm_per_s": 2.23, "quadrupole_coupling_mm_per_s": -1.72, "Vzz_1e21_V_per_m2": 3.93, "asymmetry": 0.34, "Vzz_axis": "along b", "contact_hyperfine_field_T": null}}}, "structure": {"cell": {"a": 4.039, "b": 11.588, "c": 4.033}, "sites": [["Mn", "2a", 0, 0, 0], ["Mn", "4i", 0, 0.3272, 0], ["Mn", "4j", 0, 0.1745, 0.5], ["Sb", "2c", 0.5, 0, 0.5]], "relaxed_in": "r²SCAN", "starting_structure": "a calculated one from the Alexandria database"}, "ground_state": {"method": "r²SCAN", "program": "dft", "energy_above_hull_meV_per_atom": 34, "magnetic_order": "ferrimagnetic", "kind_of_order_is_decided_in_this_method": false}, "notes_on_the_results": {"notes": ["At Sb the calculation gives a contact hyperfine field of +20.9 T, counted as positive along the crystal's net spin moment.", "By Löwdin's projections, Sb's valence shell holds 1.67 s and 4.16 p electrons, of which the p orbital along the axis of Vzz holds 1.37 electrons, and the two across it 1.39 each on average. These counts move charge from anions to cations, so they compare only between sites with like neighbours, and to about 0.03 electron. In our tests an imbalance of under 0.2 electron followed the gradient poorly. In a few test crystals an s electron was worth about −19 mm/s of shift, and a p electron +1.", "The remaining notes are on the crystal's structure and ground state.", "The magnetic order is undecided, since most of the net moment is that of Mn spins, alone or in chains or layers, on which the other spins' couplings largely cancel, and no order was obtained that differs only in that these alternate.", "In its magnetic order, a distortion shifts atoms by up to 0.05 Å, which is averaged out in the structure that is given."]}, "run_times": {"this_property": ["r²SCAN single point with electric field gradients, 2 runs (6 atoms, spin-polarised): 86 s (4,200 k-points) and 1.7 min (1,944 k-points) on 16 vCPUs.", "r²SCAN single point (6 atoms, 864 k-points, spin-polarised): 4.0 min on 4 vCPUs (Intel Xeon).", "Together these used 67 vCPU-minutes."]}}